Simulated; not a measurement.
{"material": "amorphous SiO₂/largely crystalline HfO₂ with an oxide layer of 50% Al and 50% Ca", "family": "dipole layers between amorphous silica and largely crystalline hafnia", "design": {"dopant": "Ca", "codopant": "Al", "share": 50}, "added_cations_1e14_per_cm2": {"Al": 3.63, "Ca": 3.63}, "method": "Learned potentials made this structure. NEP89 quenched the two films, and PET-MAD relaxed them, and then, with every mass set to 25 u, melted the middle of the stack at 5000 K, held it at 3200 K for 4.5 ps, cooled it to 1400 K in 9 ps and then to 100 K, and relaxed it. r²SCAN at 500 eV (PAW, Γ point, dipole correction) then relaxed it for up to 12 steps, towards 0.12 eV/Å. Atoms tagged 0 stayed where the potentials put them, and those tagged 2 moved as one body. The undoped stacks' and crystalline oxides' values were calculated beforehand in the DFT code, with the same PAW files. A threshold shift is the vacuum step of a blank, which is the same stack with a layer of HfO₂, less this stack's.", "check_against_measurements": "This method missed its check: for six elements, differences between mean shifts were 0.32 V off, where 0.25 was allowed and predicting no change gives 0.44. That supports a large change's direction, and not its size. The other quantities are unchecked. Measured with Al alone, in other stacks: +40 mV for each 10¹⁴/cm² (Suarez-Segovia et al., IEEE Electron Device Letters), and +0.12 V for 0.56 nm of its oxide (Zheng et al., IEEE Transactions on Electron Devices, 2022). No measured shift was compared for Ca.", "limits": "There is no silicon channel, gate metal or fixed charge, and the layer was put at the interface by hand. The potentials have no explicit long-range electrostatics. PET-MAD's energies favour large dipoles more than r²SCAN's do, so it probably exaggerates differences between layers. The slab's free faces can set its gap. The melt's height is fixed by an assumed volume for each oxide, which the added thickness mostly repeats.", "note": "This is one small glass. Its step scatters from glass to glass by 0.6 to 1.2 V, depending on the layer, so only the mean of many is a prediction. A state's shares are as the DFT code divides it among the atoms, and another division would give other shares.", "zero_of_the_shifts": "The blank only adds HfO₂ to HfO₂, which should shift nothing, yet its vacuum step lies 0.26 ± 0.05 V from that of the stack with no layer, for an unknown cause. So the zero of these shifts is unsure by about that much, and those from the blank were mostly more negative than the measured ones.", "threshold_shift_of_all_cells_V": {"mean": -0.407, "standard_error": 0.08, "cells": 128, "mean_from_the_stack_with_no_layer": -0.143}, "r2SCAN": {"vacuum_step_hafnia_less_silica_eV": -1.256, "slab_gap_eV": 4.265, "highest_filled_state_shares": {"Si": 0.01, "O": 0.94, "Hf": 0.02, "Al": 0.02, "Ca": 0.0}, "lowest_empty_state_shares": {"Si": 0.0, "O": 0.39, "Hf": 0.61, "Al": 0.0, "Ca": 0.0}, "threshold_shift_V": -0.438, "largest_force_left_eV_per_angstrom": 0.381, "dopants": {"Al": {"effective_coordination_number": 4.09, "oxygen_bond_angstrom": 1.79, "share_of_its_oxygens_on_Si": 0.54, "share_of_its_oxygens_on_Hf": 0.38}, "Ca": {"effective_coordination_number": 4.6, "oxygen_bond_angstrom": 2.324, "share_of_its_oxygens_on_Si": 0.53, "share_of_its_oxygens_on_Hf": 0.47}}, "Si_O_Si_bridges": 42, "oxygens_on_one_Si": 12, "O_O_bonds": 0}, "structure_from_the_learned_potentials": {"cell_angstrom": [10.5, 10.5, 29.0], "elements": "Si O O O O O Si O O O O O Si Si O Si O O O Si O O O Si O Si Si Si O O Si Si O Si Si Si O O O Si Si O Si O O Si O O O O O Si O Si O O O O Si O Si O Si O O O O O O O O O O O O O O O Hf Hf O O O O O Hf Hf Hf Hf O O O O O O O Hf O Hf Hf O Hf O Hf Hf O O O O O Hf O O O O O O Hf O O O Hf O O Hf Hf O Hf O O Hf O Hf Hf O Hf O O O O O O Hf Hf O O O Al O Al Ca O Ca Ca Ca O Al Al O O O O", "tags": "110111110011111110000100100001110110001000001000001010101010001011100111111222121221212111212211212222212221112112122112121111122212212211122211111111111111111111", "positions_angstrom": [[9.848, 0.955, 11.791], [2.577, 4.895, 13.409], [5.498, 1.942, 7.977], [5.026, 7.446, 12.08], [8.329, 1.326, 12.297], [3.423, 7.947, 10.165], [2.459, 6.749, 9.606], [1.153, 9.606, 14.212], [8.62, 5.064, 6.877], [3.021, 6.167, 8.183], [2.974, 0.659, 12.173], [7.548, 3.442, 11.012], [4.9, 8.35, 10.752], [7.148, 2.446, 12.259], [4.45, 4.833, 11.598], [9.474, 5.726, 13.582], [6.845, 5.872, 11.555], [2.45, 4.68, 5.974], [6.457, 4.384, 8.206], [3.416, 8.642, 6.438], [3.221, 0.674, 7.617], [8.297, 5.61, 9.459], [1.993, 8.897, 7.234], [6.089, 3.212, 7.154], [0.382, 6.583, 13.776], [8.752, 9.887, 7.499], [2.376, 6.126, 6.668], [6.188, 8.374, 7.989], [5.011, 3.895, 6.151], [3.965, 1.539, 10.05], [2.854, 4.627, 11.843], [4.437, 0.867, 11.428], [9.232, 0.253, 6.2], [8.058, 5.0, 10.968], [2.037, 1.96, 12.673], [0.744, 7.982, 7.76], [3.233, 3.182, 7.97], [9.786, 8.64, 7.672], [1.059, 7.539, 9.306], [7.53, 5.58, 7.993], [8.826, 3.444, 6.778], [0.48, 1.343, 7.817], [0.002, 1.269, 6.257], [3.533, 9.895, 5.408], [2.174, 5.689, 10.787], [3.462, 3.5, 6.37], [7.404, 2.807, 6.307], [4.726, 8.61, 7.371], [8.807, 0.345, 8.818], [3.287, 2.171, 5.463], [5.509, 5.619, 13.908], [3.953, 1.818, 8.518], [10.108, 9.894, 11.698], [2.821, 0.724, 6.01], [2.321, 3.137, 11.558], [9.991, 2.781, 5.85], [5.658, 1.708, 12.055], [9.069, 2.975, 8.32], [5.458, 5.886, 12.324], [6.768, 6.92, 7.571], [9.789, 1.638, 8.877], [0.836, 6.633, 6.83], [2.147, 8.772, 15.146], [7.237, 9.408, 7.325], [4.921, 9.86, 11.255], [10.195, 1.794, 10.404], [0.478, 1.625, 12.779], [3.229, 7.18, 5.757], [1.272, 0.677, 5.496], [9.302, 5.248, 11.995], [7.013, 3.288, 13.607], [6.034, 8.298, 9.601], [0.579, 1.686, 18.897], [8.953, 7.192, 17.898], [2.722, 2.29, 14.049], [10.04, 5.409, 23.543], [1.982, 5.415, 23.582], [7.551, 3.667, 21.774], [2.428, 2.227, 18.369], [0.834, 0.159, 23.163], [9.31, 4.136, 17.545], [10.077, 3.658, 21.586], [1.984, 8.908, 23.582], [5.79, 0.465, 17.468], [4.784, 5.421, 23.524], [9.93, 0.162, 19.493], [3.415, 8.914, 22.048], [10.051, 3.57, 19.334], [2.702, 5.42, 18.025], [7.676, 8.908, 15.967], [4.786, 1.92, 23.526], [3.939, 3.748, 18.054], [10.076, 7.161, 21.586], [4.825, 7.166, 21.566], [0.725, 9.205, 19.013], [8.806, 1.99, 19.875], [8.668, 5.416, 22.07], [9.623, 4.431, 14.553], [8.667, 1.917, 22.07], [0.835, 7.161, 23.165], [7.553, 7.168, 21.775], [6.076, 0.169, 23.158], [4.784, 8.918, 23.522], [2.449, 8.757, 17.964], [0.836, 3.66, 23.165], [2.296, 0.161, 21.764], [4.824, 3.664, 21.57], [2.34, 5.146, 15.942], [8.381, 6.822, 14.039], [3.733, 5.505, 19.9], [6.077, 3.668, 23.157], [9.124, 5.416, 19.839], [3.607, 8.809, 19.865], [7.224, 5.418, 23.587], [3.66, 2.002, 19.994], [2.299, 3.664, 21.768], [10.04, 8.917, 23.542], [7.609, 8.768, 17.875], [6.299, 5.534, 19.688], [1.986, 1.91, 23.582], [6.103, 1.748, 19.666], [6.077, 7.168, 23.155], [6.107, 9.008, 19.319], [7.232, 4.936, 15.982], [5.062, 7.192, 19.403], [7.623, 5.455, 18.092], [4.707, 3.327, 15.387], [3.416, 1.913, 22.05], [7.227, 1.92, 23.592], [7.549, 0.17, 21.776], [5.255, 3.66, 19.551], [7.224, 8.92, 23.588], [3.415, 5.416, 22.05], [4.85, 0.171, 19.383], [2.296, 7.164, 21.763], [8.667, 8.919, 22.069], [8.847, 8.87, 19.958], [1.423, 4.053, 18.88], [2.4, 2.374, 16.462], [4.824, 0.167, 21.569], [10.044, 1.91, 23.539], [10.075, 0.157, 21.583], [10.186, 7.321, 19.467], [7.323, 1.664, 17.873], [8.632, 0.082, 17.994], [7.963, 2.24, 16.121], [3.285, 9.482, 16.049], [6.075, 4.152, 14.787], [1.223, 8.12, 16.353], [8.683, 3.794, 15.852], [9.654, 8.542, 14.863], [6.813, 3.612, 18.239], [1.489, 8.964, 12.143], [4.186, 1.026, 15.816], [6.531, 7.163, 15.224], [2.822, 7.6, 14.233], [1.933, 6.116, 14.471], [2.968, 3.562, 15.236], [3.784, 7.17, 17.782], [1.411, 6.79, 18.74], [6.394, 7.046, 17.65], [3.131, 0.251, 18.221]]}, "structure_after_r2SCAN": {"cell_angstrom": [10.5, 10.5, 29.0], "elements": "Si O O O O O Si O O O O O Si Si O Si O O O Si O O O Si O Si Si Si O O Si Si O Si Si Si O O O Si Si O Si O O Si O O O O O Si O Si O O O O Si O Si O Si O O O O O O O O O O O O O O O Hf Hf O O O O O Hf Hf Hf Hf O O O O O O O Hf O Hf Hf O Hf O Hf Hf O O O O O Hf O O O O O O Hf O O O Hf O O Hf Hf O Hf O O Hf O Hf Hf O Hf O O O O O O Hf Hf O O O Al O Al Ca O Ca Ca Ca O Al Al O O O O", "tags": "110111110011111110000100100001110110001000001000001010101010001011100111111222121221212111212211212222212221112112122112121111122212212211122211111111111111111111", "positions_angstrom": [[9.93, 1.234, 11.881], [2.7, 5.256, 13.449], [5.498, 1.942, 7.977], [5.0, 7.592, 12.027], [8.452, 1.652, 12.479], [3.449, 8.117, 10.059], [2.511, 6.865, 9.582], [0.93, 9.943, 14.271], [8.62, 5.064, 6.877], [3.021, 6.167, 8.183], [3.139, 0.921, 12.331], [7.706, 3.65, 11.014], [4.896, 8.509, 10.716], [7.214, 2.729, 12.28], [4.573, 4.962, 11.664], [9.581, 6.322, 13.421], [6.89, 6.086, 11.488], [2.45, 4.68, 5.974], [6.457, 4.384, 8.206], [3.416, 8.642, 6.438], [3.221, 0.674, 7.617], [8.341, 5.716, 9.409], [1.993, 8.897, 7.234], [6.089, 3.212, 7.154], [0.575, 7.03, 13.384], [8.752, 9.887, 7.499], [2.376, 6.126, 6.668], [6.188, 8.374, 7.989], [5.011, 3.895, 6.151], [3.947, 1.593, 10.062], [2.975, 4.849, 11.892], [4.528, 1.038, 11.456], [9.232, 0.253, 6.2], [8.132, 5.228, 10.949], [2.19, 2.225, 12.759], [0.744, 7.982, 7.76], [3.233, 3.182, 7.97], [9.786, 8.64, 7.672], [1.068, 7.577, 9.305], [7.53, 5.58, 7.993], [8.826, 3.444, 6.778], [0.48, 1.343, 7.817], [0.002, 1.269, 6.257], [3.533, 9.895, 5.408], [2.3, 5.882, 10.828], [3.462, 3.5, 6.37], [7.404, 2.807, 6.307], [4.726, 8.61, 7.371], [8.807, 0.345, 8.818], [3.287, 2.171, 5.463], [5.651, 5.961, 13.912], [3.953, 1.818, 8.518], [10.017, 10.146, 11.975], [2.821, 0.724, 6.01], [2.411, 3.377, 11.608], [9.991, 2.781, 5.85], [5.812, 1.873, 11.965], [9.069, 2.975, 8.32], [5.545, 6.083, 12.328], [6.768, 6.92, 7.571], [9.789, 1.638, 8.877], [0.836, 6.633, 6.83], [2.031, 9.226, 15.18], [7.237, 9.408, 7.325], [4.95, 10.006, 11.261], [10.233, 1.842, 10.395], [0.615, 1.896, 12.791], [3.229, 7.18, 5.757], [1.272, 0.677, 5.496], [9.362, 5.614, 11.93], [6.949, 3.658, 13.531], [6.055, 8.398, 9.598], [0.612, 2.598, 19.077], [8.836, 8.174, 17.826], [2.866, 2.698, 14.096], [9.982, 6.332, 23.479], [1.924, 6.338, 23.519], [7.492, 4.59, 21.711], [2.392, 3.122, 18.315], [0.776, 1.082, 23.099], [9.293, 4.957, 17.552], [10.019, 4.582, 21.522], [1.926, 9.831, 23.519], [5.986, 1.104, 17.442], [4.726, 6.344, 23.46], [9.868, 1.041, 19.4], [3.357, 9.837, 21.984], [10.055, 4.471, 19.343], [2.597, 6.366, 17.91], [7.451, 9.7, 15.632], [4.728, 2.843, 23.462], [3.842, 4.667, 17.979], [10.018, 8.084, 21.523], [4.767, 8.089, 21.502], [0.645, 10.132, 18.797], [8.713, 2.882, 19.732], [8.61, 6.34, 22.007], [9.703, 5.152, 14.549], [8.609, 2.84, 22.006], [0.777, 8.084, 23.101], [7.495, 8.092, 21.711], [6.017, 1.092, 23.094], [4.726, 9.841, 23.458], [2.422, 9.592, 17.952], [0.778, 4.583, 23.101], [2.238, 1.084, 21.701], [4.766, 4.587, 21.506], [2.409, 5.793, 15.861], [8.522, 7.493, 13.774], [3.688, 6.375, 19.827], [6.019, 4.591, 23.094], [9.079, 6.338, 19.763], [3.547, 9.724, 19.808], [7.166, 6.342, 23.523], [3.614, 2.9, 19.938], [2.241, 4.587, 21.704], [9.982, 9.84, 23.478], [7.383, 9.765, 17.557], [6.278, 6.452, 19.644], [1.928, 2.833, 23.518], [6.02, 2.645, 19.522], [6.019, 8.091, 23.091], [6.083, 9.834, 19.286], [7.31, 5.736, 15.923], [5.04, 8.062, 19.36], [7.594, 6.38, 18.056], [4.772, 3.858, 15.465], [3.358, 2.836, 21.987], [7.169, 2.843, 23.529], [7.491, 1.093, 21.712], [5.156, 4.596, 19.466], [7.166, 9.843, 23.524], [3.357, 6.339, 21.986], [4.85, 1.013, 19.341], [2.238, 8.087, 21.699], [8.609, 9.842, 22.005], [8.839, 9.825, 19.95], [1.36, 4.957, 18.736], [2.292, 3.13, 16.414], [4.765, 1.09, 21.505], [9.986, 2.834, 23.475], [10.017, 1.08, 21.52], [10.088, 8.263, 19.369], [7.329, 2.584, 17.887], [8.637, 0.951, 17.834], [7.768, 3.197, 16.041], [3.064, 10.199, 15.981], [6.246, 4.53, 14.896], [1.413, 8.408, 16.457], [8.751, 4.645, 15.887], [9.175, 9.662, 14.102], [6.728, 4.543, 18.179], [1.428, 9.014, 12.298], [4.142, 1.635, 15.874], [6.595, 7.696, 15.045], [2.808, 8.18, 14.153], [2.006, 6.623, 14.35], [3.045, 4.166, 15.167], [3.783, 8.036, 17.769], [1.401, 7.691, 18.901], [6.338, 7.907, 17.508], [3.241, 1.14, 18.085]]}, "run_times": ["melt and quench of 2 cells with the learned potential PET-MAD, 64 runs (162 atoms): 1,917 to 4,628 s each on 4 vCPUs (AMD EPYC, Intel Xeon).", "r²SCAN relaxation, 128 runs (162 atoms): 103 to 1,247 s each on 16 vCPUs (AMD EPYC, Intel Xeon).", "HSE06 single point, 4 runs (162 atoms): 404 to 486 s each on 16 vCPUs (AMD EPYC)."]}